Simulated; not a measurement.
{"formula": "Ba2Ni(OH)6", "space_group": "P2_1/c", "property": "magnetic ordering temperature, exchange couplings and magnons", "method": {"name": "r²SCAN+U (U = 2.4 eV on Ni) fit to collinear orders' energies, with a classical Monte Carlo", "program": "The DFT code and UppASD 6.0.2", "known_error": "On oxides and fluorides with a U it was mostly too low, and came within a quarter of the measured ordering temperature for 7 of 9 in our first test but only 1 of 11 in a second, where it gave 0.1 to 2 times the measured one, and it was far too high for a ferromagnetic iodide."}, "notes": ["These values belong to the calculated collinear order, which may well not be the real one, and another order would have others.", "The couplings are from the energies of collinear orders, with the relaxed crystal held. 17 runs were made, in cells of up to 60 atoms. The k-meshes have 16 to 36 points.", "The magnons are from linear spin-wave theory without anisotropy.", "The Curie–Weiss temperature is much rougher than an ordering temperature, and can have the wrong sign where couplings compete.", "A coupling's neighbours are the number of such pairs that an atom of its first site has, on average.", "With the same couplings, quantum spins S would have mean-field and Curie–Weiss temperatures (S + 1)/S times as large as these classical ones.", "With a U the couplings and magnons may still be too strong. Classical spins order too low, which can hide that in the temperature.", "The remaining notes are on the crystal's structure and ground state.", "In our tests on oxides of divalent Mn or Ni, the gap in r²SCAN with a U was mostly too narrow, by up to 1.8 eV.", "r²SCAN+U can choose the wrong magnetic order, or give one to a crystal that really has none."], "values": {"neel_temperature_K": 2.8, "mean_field_temperature_K": 4.2, "curie_weiss_temperature_K": -7.6, "model_keeps_the_order": true, "magnon_bandwidth_meV": 1.5, "fastest_magnon_speed_km_per_s": 0.97, "slowest_magnon_speed_km_per_s": 0.45, "mean_spins_with_what_they_induce_μB": {"Ni": 2.0}, "chief_couplings": [{"pair": "Ni–Ni", "distance_Å": 5.98, "neighbours": 2, "spins": "parallel", "J_meV": -0.11}, {"pair": "Ni–Ni", "distance_Å": 6.04, "neighbours": 4, "spins": "opposed", "J_meV": -0.2}, {"pair": "Ni–Ni", "distance_Å": 6.06, "neighbours": 4, "spins": "opposed", "J_meV": -0.18}, {"pair": "Ni–Ni", "distance_Å": 6.26, "neighbours": 2, "spins": "parallel", "J_meV": -0.11}, {"pair": "Ni–Ni", "distance_Å": 8.45, "neighbours": 2, "spins": "parallel", "J_meV": 0.0}, {"pair": "Ni–Ni", "distance_Å": 8.66, "neighbours": 2, "spins": "parallel", "J_meV": 0.0}]}, "structure": {"cell": {"a": 5.983, "b": 6.26, "c": 10.329, "beta": 125.08}, "sites": [["Ba", "4e", 0.2686, 0.0636, 0.7473], ["Ni", "2a", 0, 0, 0], ["O", "4e", 0.1636, 0.0118, 0.2414], ["O", "4e", 0.2187, 0.7267, 0.0357], ["O", "4e", 0.3415, 0.2056, 0.042], ["H", "4e", 0.2675, 0.1762, 0.4684], ["H", "4e", 0.3194, 0.5801, 0.8075], ["H", "4e", 0.3054, 0.7224, 0.9807]], "relaxed_in": "r²SCAN+U (U = 2.4 eV on Ni)", "starting_structure": "a measured one from the Crystallography Open Database"}, "ground_state": {"method": "r²SCAN+U", "program": "dft", "energy_above_hull_meV_per_atom": 0, "magnetic_order": "antiferromagnetic"}, "notes_on_the_results": {"notes": ["They are fitted to E = −Σ J e·e over pairs of unit vectors, so a positive J favours parallel spins. There are 6 couplings, out to 8.7 Å, which take in those of longer bonds. The fit misses the energies by 0.00 meV per spin, where those energies span 1.5 meV per spin.", "All of one atom's couplings add up to: Ni +1.08 meV. In such a sum each counts as positive where it favours this order. In the model, parallel spins lie 1.5 meV per spin above this order, with the structure held.", "In the model this order is stable against every small turn, so no spiral, canting or other order lies lower."]}, "run_times": {"this_property": ["r²SCAN+U single point, 17 runs (spin-polarised): from 9 s (30 atoms, 36 k-points) to 41 s (60 atoms, 16 k-points) on 16 vCPUs, summing to 6.2 min.", "UppASD, classical Heisenberg Monte Carlo temperature scan with the model's ground state and spin waves (2 spins and 16 couplings per cell, supercells of some thousands of spins): 18 s on 16 vCPUs (AMD EPYC).", "Together these used 1.7 vCPU-hours."]}}